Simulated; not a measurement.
{"formula": "La4PSe3", "space_group": "Cmmm", "property": "surface energy and work function", "of": {"face": "(1 1 0)", "terminations": ["2 Se, with 2 La at 1.83 Å beneath it as cut", "2 La, with PSe at 1.68 Å beneath it as cut"]}, "method": {"name": "r²SCAN+rVV10 on a slab", "program": "dft", "known_error": "In our r²SCAN tests, work functions were 0.2 eV too low on average and up to 0.7 (37 faces of 16 crystals), and five elements' mean surface energies within 21% of measurement; compounds' are untested."}, "notes": ["The surface stress is rough: in our test on one face of a metal, it went from 0.8 to 1.9 N/m with the mesh and the thickness.", "The cut breaks 18.8 La–Se (3.04 to 3.14 Å) bonds per nm², for the two new faces together.", "The slab's two sides differ, so its energy and stress are their means, and any pair of numbers is in the order of the terminations.", "The slab is bare and stoichiometric. A learned potential (PET-OMat) chose its cut and starting positions, from which r²SCAN+rVV10 relaxed it, with its middle held. A reconstruction may have been missed, and no other thickness was tried."], "values": {"mean_surface_energy_J_per_m2": 1.45, "work_function_eV": [5.59, 3.4], "mean_tensile_surface_stress_averaged_over_directions_N_per_m": -0.2, "outer_atoms_move_out_from_slab_middle_A": [{"Se": {"least": -0.15, "greatest": -0.04}}, {"La": -0.08}]}, "structure": {"cell": {"a": 8.618, "b": 12.162, "c": 4.277}, "sites": [["La", "4g", 0.2636, 0, 0], ["La", "4j", 0, 0.2581, 0.5], ["P", "2c", 0.5, 0, 0.5], ["Se", "2d", 0, 0, 0.5], ["Se", "4e", 0.25, 0.25, 0]], "relaxed_in": "r²SCAN+rVV10", "starting_structure": "a calculated one from the Open Quantum Materials Database", "slab": {"atoms": 16, "thickness_A": 14.1, "surface_cell": {"a": 4.28, "b": 7.45, "gamma": 90.0}}}, "ground_state": {"method": "r²SCAN+rVV10", "program": "dft", "energy_above_hull_meV_per_atom": 2, "magnetic_order": "none"}, "notes_on_the_results": {"notes": ["Another cut of this face gives 1.28 J/m²."]}, "run_times": {"this_property": ["The learned potential PET-OMat, first guess at the structure, which DFT may not use (8 atoms): 9 s on 4 vCPUs (AMD EPYC).", "The learned potential PET-OMat, screening and relaxations of candidate slabs, 3 runs (at most 112 atoms): from 26 s (1 face) to 2.8 min (13 faces) on 16 vCPUs, summing to 3.8 min.", "r²SCAN+rVV10 relaxation in a fixed cell, 4 runs (cell with vacuum): from 26 s (16 atoms, 45 k-points, 5 steps) to 1.9 min (32 atoms, 25 k-points, 5 steps) on 16 vCPUs, summing to 4.2 min.", "r²SCAN+rVV10 single point, 8 runs: from 18 s (8 atoms, 1,040 k-points) to 2.1 min (32 atoms, 56 k-points, cell with vacuum) on 16 vCPUs, summing to 7.4 min.", "Together these used 4.1 vCPU-hours.", "These runs were for 4 cuts of its faces together."]}}